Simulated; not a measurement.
{"material": "amorphous Zn₄₃In₃₃Ga₂₄ oxide", "nominal_atomic_percent": {"Ga": 10.5, "In": 14.44, "O": 56.24, "Zn": 18.82}, "how_its_cells_were_made": "The learned potential PET-MAD-S 1.6 cooled 6 melts of about 101 atoms (starting temperature 3100 to 3600 K) at 68 to 79 K/ps, with its pressure corrected to DFT's, to 45% of their starting temperature, and then to 300 K in a few ps. VASP, in r²SCAN+rVV10 without spin, then relaxed each glass's atoms and volume at 0 K. Springs kept the hot anions from pairing. So fast a quench leaves more disorder than a real glass has, and the composition may really crystallise or unmix.", "cell": "Number 6 of 6. One cell's values scatter about the glass's.", "atoms_in_the_cell": {"Ga": 11, "In": 15, "O": 58, "Zn": 19}, "structure": {"method": "A learned potential's quench, last relaxed in r²SCAN+rVV10 by our DFT code.", "cubic_cell_side_angstrom": 10.958, "positions_angstrom": {"Ga": [[1.91, 2.83, 6.97], [8.31, 1.2, 2.39], [4.42, 6.56, 9.29], [10.94, 0.14, 7.27], [1.34, 8.3, 8.46], [3.45, 2.93, 4.24], [0.43, 9.75, 4.4], [9.18, 9.9, 9.16], [10.62, 7.08, 3.22], [7.27, 1.66, 9.0], [6.64, 3.53, 3.03]], "In": [[1.89, 7.27, 0.69], [4.46, 4.9, 1.4], [7.35, 4.71, 10.45], [5.24, 10.92, 4.01], [10.85, 5.65, 8.25], [7.9, 9.18, 4.37], [7.44, 7.05, 7.64], [4.53, 9.41, 9.49], [9.6, 7.24, 10.71], [7.36, 9.72, 1.05], [2.8, 10.6, 1.5], [8.74, 5.45, 4.92], [5.26, 1.73, 0.7], [3.03, 10.64, 6.59], [10.52, 10.62, 1.35]], "O": [[4.04, 1.46, 5.22], [4.25, 0.83, 2.41], [7.9, 4.76, 3.16], [9.8, 9.3, 5.18], [6.89, 10.92, 5.28], [5.32, 7.79, 8.21], [6.24, 9.3, 2.94], [9.78, 5.19, 9.94], [7.51, 10.78, 8.8], [10.7, 5.45, 4.04], [7.15, 1.89, 3.63], [2.42, 5.43, 1.47], [0.67, 7.27, 9.82], [4.01, 9.51, 5.08], [10.78, 9.28, 7.89], [8.75, 7.32, 3.58], [5.43, 6.44, 2.55], [8.64, 8.1, 8.97], [3.93, 0.15, 10.65], [3.09, 8.58, 2.11], [10.06, 1.67, 2.15], [1.16, 10.57, 5.82], [0.8, 2.62, 10.78], [7.84, 6.48, 0.51], [2.81, 9.27, 8.17], [1.24, 10.44, 0.17], [6.84, 2.2, 7.19], [3.85, 6.82, 5.26], [1.0, 10.79, 2.97], [3.35, 5.4, 8.4], [10.2, 0.51, 9.1], [9.25, 9.5, 0.09], [3.46, 7.73, 10.37], [5.79, 8.87, 0.13], [4.87, 3.95, 3.6], [6.93, 8.51, 6.21], [7.18, 0.84, 0.95], [8.78, 10.32, 2.66], [3.58, 2.73, 7.87], [2.69, 4.09, 5.62], [8.62, 3.55, 5.78], [0.46, 3.72, 7.78], [1.01, 8.02, 4.12], [2.02, 2.98, 3.05], [5.21, 5.36, 10.44], [10.9, 7.53, 1.48], [8.31, 2.89, 9.85], [1.64, 1.07, 7.85], [6.28, 3.6, 1.22], [6.7, 5.68, 5.75], [7.02, 5.23, 8.47], [4.82, 10.95, 7.73], [0.72, 2.48, 5.35], [9.38, 6.37, 6.77], [3.67, 3.15, 0.33], [5.61, 2.19, 9.63], [1.17, 6.94, 7.11], [9.54, 0.98, 6.46]], "Zn": [[5.03, 1.93, 6.83], [1.87, 3.53, 1.07], [0.52, 1.71, 3.56], [7.14, 4.12, 6.97], [2.83, 5.85, 6.62], [10.42, 7.97, 6.4], [6.69, 10.29, 7.12], [4.15, 3.87, 9.44], [3.83, 1.26, 9.12], [7.95, 1.62, 5.54], [10.14, 3.23, 10.13], [4.98, 8.11, 6.22], [2.97, 8.08, 4.04], [1.06, 4.23, 4.43], [7.44, 6.44, 2.34], [5.3, 5.79, 4.46], [10.15, 2.8, 6.61], [1.0, 0.96, 9.83], [4.99, 8.14, 1.73]]}}, "density": {"method": "The volume that VASP's r²SCAN+rVV10 gave after the learned potential's quench.", "known_error": "It was 4% from the measured density (root mean square) in 45 oxide glasses and dense films.", "g_per_cm3": 5.88}, "thermal_conductivity": {"method": "Calculated by the harmonic theory of Allen and Feldman, in r²SCAN+rVV10 without spin, by our plane-wave PAW DFT code. That relaxed the cell's atoms again at its volume, to 0.003 eV/Å, and found its force constants by perturbation theory, at 500 eV and Γ. They were interpolated to 4×4×4 wavevectors, with the long-ranged forces of the Born charges. A mode's diffusivity sums its couplings to the others by the heat flux, and we gave that sum's delta function a Gaussian's standard deviation of 0.96 meV, which is four spacings of the lower half of the modes. The modes have Bose–Einstein statistics, and the structure is frozen at every temperature. Anharmonicity, the long free paths of sound waves, any electrons' heat and a film's interfaces are left out.", "known_error": "It usually reads low, and it failed its check on films. For about 55 bulk oxide glasses at room temperature, it gave a median 0.8 of the measured value, and 0.65 to 1.1 for eight in ten. About a quarter of those were measured as diffusivities, which we multiplied by our own heat capacities. For 19 oxide and nitride films the median was 0.8 too, but that range was 0.5 to 1.6, and it predicted the changes between one laboratory's films no better than assuming none. In–Zn and In–Ga–Zn oxides read 0.45 to 0.75, and no oxide of Hf or Zr could be checked. Other temperatures are nearly unchecked, and the cold values can be much lower still, as Si₃N₄'s was at 100 K.", "at_300_k_w_per_m_k": 0.743, "along_x_y_and_z_at_300_k_w_per_m_k": [0.771, 0.748, 0.709], "by_temperature_w_per_m_k": {"100 K": 0.444, "150 K": 0.569, "200 K": 0.65, "250 K": 0.705, "300 K": 0.743, "400 K": 0.788, "500 K": 0.812, "600 K": 0.826}}, "dielectric_response": {"method": "Perturbation theory in r²SCAN+rVV10 by our DFT code, on a shifted 2×2×2 mesh, with the ions' part from the harmonic modes at Γ. One soft mode can dominate that part in a cell.", "known_error": "These weren't themselves checked against measurements. In 356 oxide cells both constants were a median 2% above those of a method in VASP, whose static constant erred by about 25% against measured oxides. That one was 1.6 to 1.8 times too high for five of nine films with much La or Zr, and only 0.4 to 0.6 of the four highest measured constants, those of Nb₂O₅, SrTa₂O₆, LaLuO₃ and a bismuth borate.", "electronic_dielectric_constant": 4.13, "static_dielectric_constant": 12.3, "mean_born_charges_e": {"Ga": 2.86, "In": 3.2, "O": -2.05, "Zn": 2.09}}, "run_times": ["r²SCAN+rVV10 relaxation, perturbation theory with a field and Allen–Feldman sums in our DFT code (103 atoms): 583 s on 16 vCPUs (AMD EPYC)."]}